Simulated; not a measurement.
{"step": "chd* → cyclo[CH2CHCHCHCHCH]* + H*", "abbreviations": {"chd": "1,3-cyclohexadiene, C6H8"}, "face": "Mo(111)", "about": "Part of a network of reactions for the thermal atomic layer deposition of Mo on itself. The slab was cut from the crystal at rev-vdW-DF2's lattice (a = 3.149 Å), and is 9.7 Å thick, with its lowest 50% of atoms held. In rev-vdW-DF2 its surface energy is 8% above that of the lowest face that was tried, (110). In rev-vdW-DF2's tests of this slab with Cl, CO and an adatom, a finer k-mesh than the energies' moved an energy of adsorption by up to 0.03 eV (1.5%), a wider cell (where the site was the same) by 0.010 eV (0.6%), and more held layers by 0.06 eV (3.7%), where the percentages are of those energies' mean size.", "method": "Plane-wave PAW DFT in our DFT code. rev-vdW-DF2 made the structures and vibrations, from starts that learned potentials proposed, and r²SCAN+rVV10, optB88-vdW and RPBE are single points on those structures. optB88-vdW is close kin to rev-vdW-DF2, so their agreement shows little, and RPBE has no dispersion, so it binds large fragments too weakly. A star marks what is adsorbed. Each fragment is alone in its cell on a clean face, where a film that grows is crowded and rough. Energies are electronic, with no zero-point energy unless they say so. The slab is Mo84, with its lowest 42 atoms held, in a cell of 1.20 nm² by 27.5 Å, with a dipole correction. Its k-mesh is 2×2 shifted for structures and 3×3 shifted for energies, which are extrapolated from a Gaussian smearing of 0.2 eV. Each energy had a search for lower electronic states. rev-vdW-DF2's also tested for a magnet, and the other methods have spin only where it found one. Wavenumbers are with the slab held still, so by the reduced mass the stretch of a bond to one of its atoms is too low, by up to about half where that atom is much the lighter. Reactants and products are each at their lowest found, and apart, from runs that aren't among those timed here. Free molecules and solids were relaxed in rev-vdW-DF2 too, in cells and meshes of their own, and each method has one cutoff for them and the slab. Atoms count as bonded within 1.22 times the sum of their covalent radii plus 0.1 Å, and hollows of different stacking aren't told apart.", "search": "The learned potential PET-MAD began 18 scans and 40 guesses with the bonds half made, and refined the lowest, which it also tried at 24 other places. Another learned potential climbed from 32 copies of the lowest tops. DFT tried 2 of the lowest paths, and a lower one may exist. Moves between sites and conformers are taken to be faster than the step. One calculator jumped between all these structures, which is the likely cause of any warning on its trajectory's energy.", "known_errors": ["Against 15 barriers of small molecules on Ru, Rh, Ir and NiAl, derived from measurements (three are those of functionals that match molecular beams, one of them RPBE), the mean absolute error was 0.41 eV (46% of the mean size) in rev-vdW-DF2, 0.50 (55%) in r²SCAN+rVV10, 0.35 (39%) in optB88-vdW and 0.16 (18%) in RPBE. On average rev-vdW-DF2 put the 7 from the gas 0.56 eV (77%) too low, the 5 splittings on the surface 0.29 eV (31%) too low and the 3 recombinations 0.28 eV (22%) too high. In rev-vdW-DF2, 29 differences between them of over 0.2 eV (0.87 on average) were 58% off, and 86% had the right sign. So rev-vdW-DF2 missed our pass mark (0.2 eV and 25%, with differences under 50% off and 85% right in sign). RPBE met it. Trends between faces are barely tested. No measured case had a halogen, a precursor or a large ligand, or was on Mo or a silicide.", "A random 162 steps were searched again on PET-MAD alone, about three times as hard and from another seed. In rev-vdW-DF2 its top was over 0.1 eV lower (about 14% of a typical barrier) in 24, and that much higher in 11. Only 10 of the lower ones were converged saddles that lead to the products, and those were at most 0.5 eV lower.", "As a test of the program alone, VASP made r²SCAN+rVV10 single points on the same structures for 1099 steps of smaller fragments without spin. Its barriers differed from our DFT code's by a mean 0.004 eV (0.6% of their mean size), and by at most 0.03."], "outcome": "The top is a saddle that was converged on DFT's forces, with a negative curvature along its mode. DFT relaxations from its two sides gave the structures before and after it. Those could stop at 0.05 eV/Å, so either may be a shelf and no true minimum.", "top_above_the_reactants_eV": {"rev-vdW-DF2": 0.27, "r²SCAN+rVV10": 0.31, "optB88-vdW": 0.33, "RPBE": 0.35, "range": "0.08 eV, 25% of their mean size (0.06 eV without RPBE)"}, "top_above_the_free_molecule_eV": {"rev-vdW-DF2": -2.21, "r²SCAN+rVV10": -2.51, "optB88-vdW": -2.04, "RPBE": -0.6, "range": "1.91 eV, 104% of their mean size (0.47 eV without RPBE)", "signs": "agree"}, "reaction_energy_eV": {"rev-vdW-DF2": -0.18, "r²SCAN+rVV10": -0.21, "optB88-vdW": -0.21, "RPBE": -0.17, "range": "0.04 eV, 21% of their mean size (0.03 eV without RPBE)", "signs": "agree"}, "rates": {"about": "By transition-state theory, at kT/h over the highest in free energy of the top and the two sides, with no tunnelling, diffusion or count of equivalent paths. Where two fragments meet, a constant is per site, and is to be multiplied by both coverages. The adsorbate's atoms vibrate harmonically on a rigid slab, with imaginary modes and those under 50 cm⁻¹ raised to that, which understates the entropy of what is loosely bound.", "°C": [200, 300, 400], "forward": {"rev-vdW-DF2_zero_point_change_to_the_top_eV": -0.14, "rev-vdW-DF2_prefactor_over_the_top_at_300_°C_per_s": "6.3e+12", "log10_rate_constant_per_s": {"rev-vdW-DF2": [11.4, 11.7, 11.9], "r²SCAN+rVV10": [11.0, 11.4, 11.6], "optB88-vdW": [10.8, 11.2, 11.5], "RPBE": [10.5, 11.0, 11.3], "range": [0.9, 0.7, 0.6], "range_without_RPBE": [0.6, 0.5, 0.4]}}, "backward": {"rev-vdW-DF2_zero_point_change_to_the_top_eV": -0.01, "rev-vdW-DF2_prefactor_over_the_top_at_300_°C_per_s": "3.1e+12", "log10_rate_constant_per_s": {"rev-vdW-DF2": [7.7, 8.6, 9.1], "r²SCAN+rVV10": [7.1, 8.0, 8.7], "optB88-vdW": [6.8, 7.8, 8.5], "RPBE": [7.0, 7.9, 8.6], "range": [0.9, 0.8, 0.6], "range_without_RPBE": [0.9, 0.8, 0.6]}}, "from_the_gas": {"about": "Of an ideal gas that is trapped at every collision, and then either leaves or takes this step, on 15 sites a nm².", "collisions_per_site_and_s_at_10_Pa": [9000.0, 8200.0, 7600.0], "log10_chance_per_collision": {"rev-vdW-DF2": [0.0, 0.0, 0.0], "r²SCAN+rVV10": [0.0, 0.0, 0.0], "optB88-vdW": [0.0, 0.0, 0.0], "RPBE": [0.0, 0.0, -0.1], "range": [0.0, 0.0, 0.1], "range_without_RPBE": [0.0, 0.0, 0.0]}}}, "in_rev-vdW-DF2": {"apart": {"chd*": "C to 1 Mo (×3); C to 2 Mo (×2); H to 1 Mo (×2)", "cyclo[CH2CHCHCHCHCH]*": "C to 2 Mo; H to 1 Mo; C to 1 Mo (×4)", "H*": "H to 2 Mo"}, "along_the_path": {"before": {"eV_against_the_top_on_the_structures_mesh": -0.27, "parting_C7–H9_Å": 1.16, "bonded": "C to 2 Mo (×2); H to 1 Mo (×2); C to 1 Mo (×3)"}, "top": {"eV_against_the_top_on_the_structures_mesh": 0.0, "parting_C7–H9_Å": 1.59, "bonded": "C to 2 Mo (×2); H to 1 Mo; C to 1 Mo (×3); H to 2 Mo"}, "after": {"eV_against_the_top_on_the_structures_mesh": -0.25, "parting_C7–H9_Å": 2.3, "bonded": "C to 2 Mo (×2); H to 1 Mo; C to 1 Mo (×3); H to 3 Mo"}}, "at_the_top": {"bonds_to_the_slab_Å": {"C1–Mo(s)": [2.26, 2.49], "H2–Mo(s)": [2.16], "C3–Mo(s)": [2.59], "C5–Mo(s)": [2.25], "C7–Mo(s)": [2.41], "H9–Mo(s)": [1.86, 2.17], "C13–Mo(s)": [2.33, 2.34]}, "own_bonds_Å": {"C1–C3": 1.45, "C3–C5": 1.4, "C5–C7": 1.45, "C7–C10": 1.52, "C1–C13": 1.49, "C10–C13": 1.53}, "bader_charge_e": -1.06, "bader_charges_e": {"C1": -0.28, "C3": -0.09, "C5": -0.18, "C7": -0.11, "C10": 0.04, "C13": -0.33}, "work_function_eV": {"clean": 4.27, "with_it": 3.76}, "d_band_centre_of_the_bonded_atoms_when_clean_eV": -0.14, "largest_move_of_a_slab_atom_Å": 0.19, "wavenumbers_cm-1": "843i 101 130 157 226 237 299 355 445 507 522 563 626 716 775 806 831 858 912 940 960 992 1043 1052 1072 1107 1172 1201 1256 1298 1324 1377 1401 1437 1449 2619 2763 2795 2877 3036 3052 3070", "structure_Å": "C1 0.00 0.00 1.58; H2 -0.08 -1.06 1.97; C3 1.22 0.68 1.96; H4 2.14 0.09 2.04; C5 1.25 2.02 2.37; H6 2.18 2.44 2.77; C7 0.07 2.84 2.26; H8 0.10 3.79 2.80; H9 -0.11 3.61 0.88; C10 -1.26 2.11 2.36; H11 -1.47 1.93 3.44; H12 -2.08 2.77 2.00; C13 -1.27 0.77 1.61; H14 -2.11 0.11 1.95; Mo(s) -0.42 0.59 -0.56; Mo(s) 0.45 -1.91 0.06; Mo(s) 1.28 2.57 0.19; Mo(s) 0.42 5.00 -0.70; Mo(s) -2.97 1.11 0.06"}}, "notes": ["No barrier was sought between the gas and its adsorbed state."], "run_times": ["a search for a fragment's poses with the learned potential PET-MAD (98 atoms): 712 s on 16 vCPUs (AMD EPYC).", "a search for a step's saddles with the learned potential PET-MAD (98 atoms): 521 s on 16 vCPUs (AMD EPYC).", "rev-vdW-DF2 search for a saddle and its ends in our DFT code, with the learned potential PET-MAD choosing the steps (98 atoms): 1,605 s on 16 vCPUs (Intel Xeon).", "rev-vdW-DF2 relaxation of a slab in our DFT code (84 atoms): 71 s on 16 vCPUs (Intel Xeon).", "rev-vdW-DF2 single point on a slab in our DFT code, with a search for lower electronic states, 3 runs (84 to 98 atoms): 73 to 1,018 s each on 16 vCPUs (AMD EPYC, Intel Xeon).", "r²SCAN+rVV10 single point on a slab in our DFT code, with a search for lower electronic states, 2 runs (84 to 98 atoms): 220 to 246 s each on 16 vCPUs (AMD EPYC).", "optB88-vdW single point on a slab in our DFT code, with a search for lower electronic states, 2 runs (84 to 98 atoms): 70 to 117 s each on 16 vCPUs (AMD EPYC, Intel Xeon).", "RPBE single point on a slab in our DFT code, with a search for lower electronic states, 2 runs (84 to 98 atoms): 80 to 263 s each on 16 vCPUs (AMD EPYC, Intel Xeon).", "searches for saddles and their ends with a learned potential, and not DFT (98 atoms): 21 s on one shared H100.", "rev-vdW-DF2 force constants of an adsorbate by finite differences in our DFT code, 3 runs (98 atoms): 655 to 1,438 s each on 16 vCPUs (AMD EPYC, Intel Xeon)."]}